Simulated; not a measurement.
{"formula": "Rb4Y3PuTe8", "space_group": "R-3m", "property": "altermagnetism and spin splitting", "method": {"name": "r²SCAN+rVV10", "program": "dft", "known_error": "Its classing of a given order agreed with a second analysis for all 137 antiferromagnets in our tests, so it is as sure as the calculated order and structure."}, "notes": ["These values belong to the calculated collinear order, which may well not be the real one, and another order would have others.", "The values leave out spin–orbit coupling.", "The remaining notes are on the crystal's structure and ground state.", "A partly filled 5f shell has several states in r²SCAN, and a calculation can end in one that is up to 0.1 eV per atom above the lowest, with another gap and another ranking of the magnetic orders.", "The moments on plutonium are the spins alone, without the orbital moment, which opposes the spin and is usually as large or larger. The real moments on plutonium, and their order, may be quite different, or they may vanish. With five 5f electrons plutonium's real moment is about 1 μB at most, and with six it is zero, so a larger spin here doesn't mean a larger real moment.", "With moments on an open 5f shell, the gap in r²SCAN+rVV10 was typically one to two thirds of HSE06's in our tests, both without spin–orbit coupling, which may narrow them.", "r²SCAN+rVV10 can choose the wrong magnetic order, or give one to a crystal that really has none."], "caution": "The crystal's structure or ground state is in some doubt; see the notes after the results.", "structure": {"cell": {"a": 9.043, "c": 25.248}, "sites": [["Rb", "3a", 0, 0, 0], ["Rb", "9e", 0.5, 0, 0], ["Y", "9d", 0.5, 0, 0.5], ["Pu", "3b", 0, 0, 0.5], ["Te", "6c", 0, 0, 0.2339], ["Te", "18h", 0.1643, 0.8357, 0.0991]], "relaxed_in": "r²SCAN+rVV10", "starting_structure": "a calculated one from the Alexandria database"}, "values": {"is_altermagnet": false, "largest_spin_moment_within_a_sphere_μB": 4.97}, "ground_state": {"method": "r²SCAN+rVV10", "program": "dft", "energy_above_hull_meV_per_atom": 0, "magnetic_order": "antiferromagnetic", "kind_of_order_is_decided_in_this_method": false}, "notes_on_the_results": {"notes": ["In the calculated order, spins are opposed in 2/3 of the Pu–Pu pairs at 9.04 Å and in 1/3 at 9.90 Å. The real crystal's pattern can be another.", "It isn't an altermagnet, since a translation takes one spin's atoms to the other's, which makes the two spins' bands the same at every k-point. None of the orders that were searched is one.", "The remaining notes are on the crystal's structure and ground state.", "The magnetic order is undecided, since the lowest states are too close to rank with confidence.", "The gap depends on the order: in r²SCAN+rVV10 and on the same k-points, another state, with a net moment of 5.0 μB per formula unit, has a gap that is 0.17 eV narrower.", "In its magnetic order, a distortion strains the crystal by up to 0.3%, which is averaged out in the structure that is given."]}}